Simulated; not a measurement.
{"formula": "Tl2(SeO3)3", "space_group": "P2_1/c", "property": "spin–orbit splittings at the band edges", "method": {"name": "r²SCAN with spin–orbit coupling", "program": "dft", "known_error": "In our tests on 11 semiconductors with no atom heavier than tellurium, r²SCAN's split-off energies were typically 5% under the measured ones (in Carrier and Wei, arXiv:cond-mat/0403409), while its gaps are usually too narrow, and its spin splittings have had only one test against measurement (Sakano et al., arXiv:1205.3005)."}, "notes": ["The bands, and so the gap, were made self-consistent with spin–orbit coupling, with no atom moved.", "The crystal has an inversion, which with time reversal keeps every level twofold, so no band's spins are split.", "Coordinates of k are in the reciprocal axes of the conventional cell.", "The remaining notes are on the crystal's structure and ground state.", "The gap in r²SCAN+rVV10 is typically 20 to 30% too narrow, by our tests."], "structure": {"cell": {"a": 4.535, "b": 11.294, "c": 16.783, "beta": 98.77}, "sites": [["Tl", "4e", 0.1042, 0.1492, 0.376], ["Tl", "4e", 0.3847, 0.5617, 0.706], ["Se", "4e", 0.1255, 0.6762, 0.3122], ["Se", "4e", 0.2352, 0.1062, 0.9573], ["Se", "4e", 0.3098, 0.0588, 0.5871], ["O", "4e", 0.0658, 0.536, 0.9185], ["O", "4e", 0.0564, 0.5264, 0.5892], ["O", "4e", 0.0564, 0.0646, 0.2493], ["O", "4e", 0.0795, 0.2354, 0.9826], ["O", "4e", 0.1586, 0.7416, 0.7261], ["O", "4e", 0.3728, 0.1696, 0.8754], ["O", "4e", 0.3972, 0.1293, 0.6773], ["O", "4e", 0.4059, 0.5861, 0.1114], ["O", "4e", 0.4556, 0.6105, 0.3412]], "relaxed_in": "r²SCAN+rVV10", "starting_structure": "a measured one from the Crystallography Open Database"}, "values": {"r²SCAN_gap_without_the_coupling_eV": 2.81, "r²SCAN_gap_with_the_coupling_eV": 2.81, "valence_top_at": "near k = (0.49, 0.44, 0.06)", "conduction_bottom_at": "near k = (0.35, 0, −0.25)", "valence_spin_splitting_meV": 0, "valence_spin_splitting_coefficient_α_eV_Å": 0, "conduction_spin_splitting_meV": 0, "conduction_spin_splitting_coefficient_α_eV_Å": 0}, "ground_state": {"method": "r²SCAN+rVV10", "program": "dft", "energy_above_hull_meV_per_atom": 0, "magnetic_order": "none"}, "notes_on_the_results": {"notes": ["Without the coupling, neither edge is a threefold level that lies clear of the other bands, so no split-off energy is given."]}, "run_times": {"this_property": ["r²SCAN single point, 2 runs (56 atoms): 7 s (12 k-points) and 25 s (48 k-points) on 16 vCPUs (AMD EPYC).", "r²SCAN single point with band energies, 2 runs (56 atoms, 12 k-points): 18 s (bands at 17 k-points) and 27 s (bands at 29 k-points) on 16 vCPUs.", "r²SCAN+SOC single point with band energies (56 atoms, 12 k-points, with a search for the band edges over many further k-points): 2.5 min on 16 vCPUs (Intel Xeon).", "Together these used 60 vCPU-minutes."]}}